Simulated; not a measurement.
{"formula": "PdPt7Bi2Sb2", "space_group": "I4/mmm", "property": "orbital make-up of the electronic states", "method": {"name": "r²SCAN, with Löwdin's projections of the states", "program": "our DFT code", "known_error": "In our tests on 61 crystals, our DFT code and VASP agreed within 0.05 eV on a centre and 1 point on a share nine times in ten, but another choice of orbitals often changes a share by 10 to 60% of itself, and typically moves a centre by 0.1 eV, or by 0.3 for an early metal's d and 0.7 for a metal's p."}, "notes": ["Our DFT code projects the states on free atoms' orbitals, made orthogonal by Löwdin's method, and our own script averages over energy, so counts and shares are approximate.", "A shell's centre is the mean energy of the middle 80% of its filled states, over all its element's atoms, and its marks are the means around their 10% and 90% points. Its count includes its share of the bonds, so a formally empty shell has one too.", "Energies are from the Fermi level, and states are counted down to −12 eV, or −17 for Bi 6s, Bi 6p, Sb 5s and Sb 5p. A shell may have gaps between its marks, so its centre is a mean and needn't be a level. Weight in a distant band can pull a mark far out, and the centre too.", "Densities of states are of both spins, and are converged to about 5%, except beside narrow peaks and in dips. Those at the Fermi level are averaged over about 0.1 eV, so beside a steep edge they take in its tail.", "The rest of the states lies in shells that aren't named, such as most elements' outer s, or in no orbital, as between the atoms. Most metals' empty p shells aren't projected on, so their neighbours' counts and shares take in part of that weight.", "These states are calculated without spin–orbit coupling, which would split Bi 6p, Pt 5d and Sb 5p."], "structure": {"cell": {"a": 3.969, "c": 31.775}, "sites": [["Pd", "2a", 0, 0, 0], ["Pt", "2b", 0, 0, 0.5], ["Pt", "4e", 0, 0, 0.301], ["Pt", "8g", 0, 0.5, 0.0634], ["Bi", "4e", 0, 0, 0.2133], ["Sb", "4e", 0, 0, 0.3829]], "relaxed_in": "r²SCAN", "starting_structure": "a calculated one from the Alexandria database"}, "values": {"filled_shells": {"Pd 4d": {"electrons_per_atom": 9.2, "centre_eV": -2.63, "lower_mark_eV": -5.2, "upper_mark_eV": -0.5}, "Pt 5d": {"electrons_per_atom": 9.0, "centre_eV": -3.33, "lower_mark_eV": -5.5, "upper_mark_eV": -1.1}, "Bi 6s": {"electrons_per_atom": 1.9, "centre_eV": -11.07, "lower_mark_eV": -12.6, "upper_mark_eV": -4.7}, "Bi 6p": {"electrons_per_atom": 3.0, "centre_eV": -3.55, "lower_mark_eV": -6.3, "upper_mark_eV": -0.7}, "Sb 5s": {"electrons_per_atom": 1.7, "centre_eV": -9.95, "lower_mark_eV": -11.4, "upper_mark_eV": -3.4}, "Sb 5p": {"electrons_per_atom": 3.1, "centre_eV": -4.11, "lower_mark_eV": -6.5, "upper_mark_eV": -1.0}}, "states_at_the_fermi_level_per_eV_per_atom": 0.59, "mean_states_per_eV_per_atom_in_ranges_from_the_fermi_level": {"−1.5 to 0 eV": 0.86, "−0.3 to 0 eV": 0.67, "0 to 0.3 eV": 0.46, "0 to 1.5 eV": 0.43}, "shares_at_the_fermi_level_percent": {"Pt 5d": 49, "Pd 4d": 14, "Bi 6p": 12, "Sb 5p": 12, "Bi 6s": 1, "Sb 5s": 1, "the rest": 10}, "states_at_the_fermi_level_per_eV_per_atom_of_its_element": {"Pd 4d": 0.99, "Pt 5d": 0.49, "Bi 6s": 0.049, "Bi 6p": 0.44, "Sb 5s": 0.045, "Sb 5p": 0.42}}, "ground_state": {"method": "r²SCAN", "program": "our DFT code", "energy_above_hull_meV_per_atom": 38, "magnetic_order": "none"}, "notes_on_the_results": {"notes": ["Within 1.5 eV of the Fermi level the density of states, per eV and atom and averaged over about 0.1 eV, is highest (1.17) at −1.40 eV. Within 1.5 eV of the Fermi level it is lowest (0.36) at +0.70 eV."]}, "run_times": {"this_property": ["Our DFT code, r²SCAN single point with density of states (12 atoms, 9×9×9 k-mesh, 17×17×17 k-mesh for the density of states): 72 s on 16 vCPUs (AMD EPYC)."]}}